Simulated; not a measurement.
{"formula": "Mg2As", "space_group": "I4/mmm", "property": "plasma frequency and Fermi velocity", "method": {"name": "r²SCAN", "program": "The DFT code and BoltzTraP2 26.3.1", "known_error": "In our tests on 28 metals, its plasma frequencies missed the measured ones by 13% in the median and were mostly too high, most of all in the magnets Fe and FeSn, at 1.7 and 2.6 times the measured."}, "notes": ["BoltzTraP2 interpolated the bands from 161 irreducible k-points. The sums over the Fermi surface are at 300 K, without spin–orbit coupling. The plasma frequency is Drude's, unscreened. All electrons are taken to have one mean free path λ, which isn't calculated. Correlations that make electrons heavier are left out."], "values": {"plasma_frequency_eV": 2.38, "rms_fermi_velocity_1e5_m_per_s": 5.12, "resistivity_times_mean_free_path_1e-16_ohm_m2": 46.0, "lowest_plasma_frequency_eV": 1.87, "highest_plasma_frequency_eV": 2.6, "resistivity_times_mean_free_path_along_best_axis_1e-16_ohm_m2": 40.8, "resistivity_times_mean_free_path_along_worst_axis_1e-16_ohm_m2": 62.2}, "structure": {"cell": {"a": 4.1, "c": 13.977}, "sites": [["Mg", "4c", 0, 0.5, 0], ["Mg", "4e", 0, 0, 0.1715], ["As", "4e", 0, 0, 0.3618]], "relaxed_in": "r²SCAN", "starting_structure": "a calculated one from the Open Quantum Materials Database"}, "ground_state": {"method": "r²SCAN", "program": "dft", "energy_above_hull_meV_per_atom": 127, "magnetic_order": "none"}, "notes_on_the_results": {"notes": ["The plasma frequency is 2.60 eV in the ab plane and 1.87 along c, with a root mean square of 2.38. On their own k-mesh, these sums have 0.16 states per eV and atom at the Fermi level.", "The resistivity times λ is 40.8 × 10⁻¹⁶ Ω m² in the ab plane and 62.2 along c, with a harmonic mean of 46.0."]}, "run_times": {"this_property": ["r²SCAN single point with band energies, 2 runs (6 atoms, 400 k-points): 12 s (bands at 87 k-points) and 16 s (bands at 161 k-points) on 4 vCPUs (Intel Xeon).", "r²SCAN single point with band energies (6 atoms, 400 k-points, bands at 320 k-points): 9 s on 16 vCPUs (Intel Xeon).", "BoltzTraP2, band interpolation and Boltzmann transport, 2 runs (6 atoms, 3 bands): 3 s (87 irreducible k-points) and 3 s (161 irreducible k-points) on 4 vCPUs (Intel Xeon).", "Together these used 4.7 vCPU-minutes."]}}